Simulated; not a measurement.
{"formula": "Cd4ZnS5", "space_group": "R3m", "property": "large polarons", "method": {"name": "r²SCAN, by Fröhlich's model and Feynman's solution of it, from the band masses, the Born charges and the vibrations at Γ", "program": "dft", "known_error": "In our tests on six simple semiconductors and halides, the electrons' coupling lay within 20% of the value that follows from measurements in five (listed by Devreese, arXiv:cond-mat/0004497) and was half of it in CuCl (whose measured phonon we took from memory), and holes, edges of d or f bands and compounds of Pb, Bi or Po weren't tested."}, "notes": ["Masses are in electron masses, at the polar phonons' energy from each band edge, and α is the Fröhlich coupling. The model leaves out short-range forces, which can trap a carrier whatever its α.", "The remaining notes are on the crystal's structure and ground state.", "The gap in r²SCAN is typically 20 to 30% too narrow, by our tests."], "values": {"electron_frohlich_coupling": 0.568, "electron_polaron_binding_meV": 21, "electron_polaron_mass_m_e": 0.18, "hole_frohlich_coupling": 1.27, "hole_polaron_binding_meV": 47, "hole_polaron_mass_m_e": 1.2, "mean_longitudinal_polar_phonon_meV": 37}, "structure": {"cell": {"a": 4.078, "c": 50.371}, "sites": [["Cd", "3a", 0, 0, 0], ["Cd", "3a", 0, 0, 0.1963], ["Cd", "3a", 0, 0, 0.4019], ["Cd", "3a", 0, 0, 0.5981], ["Zn", "3a", 0, 0, 0.7988], ["S", "3a", 0, 0, 0.0503], ["S", "3a", 0, 0, 0.2465], ["S", "3a", 0, 0, 0.4524], ["S", "3a", 0, 0, 0.6484], ["S", "3a", 0, 0, 0.8449]], "relaxed_in": "r²SCAN", "starting_structure": "a calculated one from the Alexandria database"}, "ground_state": {"method": "r²SCAN", "program": "dft", "energy_above_hull_meV_per_atom": 24, "magnetic_order": "none"}, "notes_on_the_results": {"notes": ["ε∞ is 5.51 and ε₀ is 9.22, and 1/ε∞ − 1/ε₀, as a mean over directions, is 0.0729. The longitudinal polar modes that screen most lie at about 37 meV.", "Electrons, at Γ: the conductivity mass is 0.17, and α uses ⟨√m⟩² = 0.16. Summed over the polar modes, α is 0.57, and with a mean phonon of 37 meV the length √(ħ/2mω) is 25.3 Å. The polaron is bound by 21.0 meV, and its mass is 0.18.", "Holes, at Γ: the conductivity mass is 0.91, and α uses ⟨√m⟩² = 0.83, over 2 bands. Summed over the polar modes, α is 1.27, and with a mean phonon of 37 meV the length √(ħ/2mω) is 11.2 Å. The polaron is bound by 47.4 meV, and its mass is 1.2. With the band's anisotropy, the coupling adds to the polaron's mass, to first order, as α = 1.48 would in a round band. By direction and band, the masses run from about 0.16 to 4.3 or more, so one mass stands for them only roughly.", "Each band within 0.12 eV of an edge is calculated out to 0.4 Å⁻¹ from it, and interpolated smoothly between the calculated directions. The conductivity mass is from the carriers' mean squared speed in those bands, by Boltzmann's weights. Their kT is set to two fifths of the phonons' energy, so that a parabolic band's current would be carried at that energy.", "For the coupling and the range of masses, a band is taken as a parabola in each direction, which understates α and the polaron's mass where it flattens further out. Where it doesn't reach the phonons' energy, the parabola is fitted where it comes nearest to that, and is rough. In the coupling, a split-off band counts by its Boltzmann factor at 300 K, or is left out if it's over 0.04 eV away and flat in some direction. A polaron's mass is the conductivity mass times the factor that Feynman's whole solution gives for the ellipsoid that best fits its band."]}, "run_times": {"this_property": ["r²SCAN DFPT Γ-point phonons, permittivity and Born charges with their ground state (10 atoms, 100 k-points, further k-points of its own for the field's response): 55 s on 16 vCPUs (AMD EPYC).", "r²SCAN single point with band energies (10 atoms, 49 k-points, bands at 56 k-points): 18 s on 4 vCPUs (AMD EPYC).", "Together these used 16 vCPU-minutes."]}}